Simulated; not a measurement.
{"material": "amorphous As₃₉Se₅₅S₆", "nominal_atomic_percent": {"As": 39.0, "S": 6.0, "Se": 55.0}, "how_its_cells_were_made": "A learned potential (a NEP) cooled 6 melts of about 100 atoms (starting temperature 1200 K) at 0.7 K/ps, under 0.3 GPa, and another, PET-MAD, annealed them. VASP, in r²SCAN+rVV10 without spin, then relaxed each glass's atoms and volume at 0 K. The melts were cooled under a load, which was chosen to bring six trial glasses near their measured densities. So fast a quench leaves more disorder than a real glass has, and the composition may really crystallise or unmix.", "cell": "Number 3 of 6. One cell's values scatter about the glass's.", "atoms_in_the_cell": {"As": 38, "S": 6, "Se": 54}, "structure": {"method": "A learned potential's quench, last relaxed in r²SCAN+rVV10 by our DFT code.", "cubic_cell_side_angstrom": 14.107, "positions_angstrom": {"As": [[6.57, 11.97, 6.1], [11.27, 13.02, 4.71], [3.97, 6.73, 9.69], [13.33, 11.11, 0.33], [10.57, 5.73, 6.77], [9.72, 4.53, 13.51], [4.07, 1.16, 10.92], [1.49, 9.31, 8.03], [14.05, 13.4, 13.75], [10.33, 3.16, 6.78], [6.0, 11.96, 11.73], [2.08, 8.88, 2.49], [6.88, 4.35, 7.02], [1.11, 4.5, 3.33], [11.76, 10.37, 11.5], [12.9, 9.04, 2.89], [8.09, 12.13, 2.88], [4.93, 13.58, 9.27], [9.91, 8.21, 3.59], [7.65, 9.68, 8.15], [7.59, 1.5, 9.9], [13.74, 0.6, 2.67], [9.26, 7.72, 10.46], [2.83, 0.35, 6.84], [13.14, 0.02, 9.42], [11.89, 4.74, 1.94], [12.56, 11.71, 7.28], [0.93, 3.06, 6.44], [13.14, 7.08, 9.46], [7.36, 6.04, 2.14], [4.46, 2.23, 0.53], [11.08, 2.98, 10.84], [7.15, 1.56, 2.44], [5.83, 7.98, 12.11], [5.41, 8.32, 4.18], [3.58, 11.02, 5.83], [3.42, 5.57, 6.13], [8.34, 0.78, 12.19]], "S": [[12.39, 0.22, 0.88], [0.31, 7.48, 2.15], [3.54, 4.0, 1.69], [13.86, 3.58, 1.76], [11.47, 5.58, 8.91], [11.9, 8.01, 4.7]], "Se": [[8.31, 6.35, 7.25], [7.86, 13.57, 4.8], [10.46, 11.6, 2.97], [6.18, 6.18, 10.53], [2.69, 12.82, 8.6], [3.52, 11.22, 0.06], [5.09, 14.0, 12.72], [6.77, 2.98, 0.51], [9.25, 5.87, 3.63], [1.41, 9.91, 5.7], [4.58, 7.28, 7.4], [4.11, 8.93, 10.64], [13.81, 10.6, 9.05], [12.66, 2.36, 9.09], [4.82, 0.83, 2.43], [4.63, 10.55, 3.68], [3.02, 5.17, 12.29], [8.23, 13.88, 1.22], [8.45, 6.56, 0.04], [13.97, 5.2, 10.77], [0.94, 6.39, 12.47], [13.82, 13.79, 7.08], [7.69, 12.11, 8.24], [10.05, 3.17, 1.34], [10.71, 1.02, 3.6], [13.53, 12.62, 3.99], [2.55, 9.1, 0.08], [12.02, 5.23, 13.69], [1.57, 13.96, 1.37], [6.87, 8.43, 2.24], [9.95, 9.2, 8.65], [11.12, 8.03, 11.92], [5.72, 2.85, 10.68], [13.96, 9.95, 12.41], [7.82, 9.3, 11.63], [5.46, 4.69, 5.1], [2.11, 2.51, 4.39], [11.14, 12.87, 8.88], [3.0, 13.13, 4.85], [5.85, 10.88, 13.92], [5.24, 0.77, 7.29], [2.74, 3.98, 7.81], [10.73, 0.76, 11.7], [11.82, 2.76, 4.81], [8.35, 12.51, 11.69], [11.1, 8.32, 1.46], [13.88, 4.92, 5.37], [11.16, 11.63, 13.49], [8.24, 2.97, 5.62], [7.77, 9.86, 5.72], [4.0, 5.62, 0.23], [3.5, 7.11, 3.23], [8.93, 3.47, 9.72], [0.41, 7.21, 7.48]]}}, "density": {"method": "The volume that VASP's r²SCAN+rVV10 gave after the learned potential's quench.", "known_error": "It was about 4% under the measured density in 32 chalcogenide glasses and films.", "g_per_cm3": 4.32}, "thermal_conductivity": {"method": "Calculated by the harmonic theory of Allen and Feldman, in r²SCAN+rVV10 without spin, by our plane-wave PAW DFT code. That relaxed the cell's atoms again at its volume, to 0.003 eV/Å, and found its force constants by perturbation theory, at 300 eV and Γ. They were interpolated to 4×4×4 wavevectors, with the long-ranged forces of the Born charges. A mode's diffusivity sums its couplings to the others by the heat flux, and we gave that sum's delta function a Gaussian's standard deviation of 0.4 meV, which is four spacings of the lower half of the modes. The modes have Bose–Einstein statistics, and the structure is frozen at every temperature. Anharmonicity, the long free paths of sound waves, any electrons' heat and a film's interfaces are left out.", "known_error": "It usually reads low, and it failed its check on changes. For about 35 chalcogenide glasses and films at room temperature, it gave a median of about 0.75 of the measured value, and 0.6 to 1.15 for eight in ten. Most bulk selenides read about 0.7, as did Ge₂Sb₂Te₅, the best-measured film, while one laboratory's films and two Te-rich glasses mostly read high. It followed the changes among bulk Ge–Ga–Se glasses, but among like tellurides it did worse than assuming none. Other temperatures are unchecked, and many such glasses soften or crystallise below 600 K.", "at_300_k_w_per_m_k": 0.161, "along_x_y_and_z_at_300_k_w_per_m_k": [0.185, 0.149, 0.15], "by_temperature_w_per_m_k": {"100 K": 0.143, "150 K": 0.153, "200 K": 0.157, "250 K": 0.16, "300 K": 0.161, "400 K": 0.162, "500 K": 0.163, "600 K": 0.163}}, "dielectric_response": {"method": "Perturbation theory in r²SCAN+rVV10 by our DFT code, on one shifted k-point, with the ions' part from the harmonic modes at Γ. One soft mode can dominate that part in a cell.", "known_error": "These weren't checked against measurements, and defect levels in a quenched cell's gap can inflate them. In 99 chalcogenide cells the electronic constant was a median 6% above that of a method in VASP, and the static one 9%.", "electronic_dielectric_constant": 8.25, "static_dielectric_constant": 11.2, "mean_born_charges_e": {"As": 1.74, "S": -1.6, "Se": -1.05}}, "run_times": ["r²SCAN+rVV10 relaxation, perturbation theory with a field and Allen–Feldman sums in our DFT code (98 atoms): 997 s on 16 vCPUs (AMD EPYC)."]}